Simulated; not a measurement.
{"subject": "Diffusion of one Rh adatom on bare ZrN(100)", "series": ["Adatoms on bare ZrN(100), in which the adatom changes", "Rh adatoms on bare faces of compounds and semiconductors, in which the substrate changes"], "substrate": "The cell has Zr₃₆N₃₆ and one adatom, in 9.71 × 9.71 Å at 90°, and is 22.4 Å high. The slab was cut from the bulk crystal, with 4 atomic layers. The lowest 2 are held at the bulk's places. Its lattice constants are r²SCAN+rVV10's. The clean slab was relaxed in each semilocal method, also from one random shake, which found nothing lower by over 0.02 eV.", "method": {"r²SCAN+rVV10": "Plane-wave PAW in the DFT code, with a cutoff of 510 eV (the middle of a smooth one), 3 × 3 k-points centred on Γ, Gaussian smearing of 0.15 eV extrapolated to zero, and a dipole correction. Spin is collinear, with a free moment. Each site and saddle is converged to 0.03 eV/Å on DFT's own forces, and each saddle's DFT curvature along its path is negative or nearly zero, unless a doubt says otherwise. Forces had an SCF tolerance of 1e-6 eV an atom, which is looser than the default. Each energy had the default, and the program's search for lower electronic states.", "rev-vdW-DF2": "Converged in the same way in the same cell, with a cutoff of 510 eV. Its points began at r²SCAN+rVV10's, and it had no search of its own for other sites or paths.", "RPBE": "Converged in the same way in the same cell, with a cutoff of 510 eV. Its points began at r²SCAN+rVV10's, and it had no search of its own for other sites or paths.", "search": "The learned potential PET-MAD-S v1.6.0, corrected to this case's 11 r²SCAN+rVV10 points, proposed the structures. From 6 unlike places it found 1 site and traced 1 path between sites. Exchange with the surface's atoms isn't covered. Every energy here is DFT's, but which sites a saddle joins, and the stability of each point in other directions, rest on that corrected potential.", "left_out": "The energies have no zero-point or thermal part, and no spin–orbit coupling. The cell is neutral, and the surface has no defects but those named."}, "known_errors": ["Against 87 measured barriers on flat faces, mostly of metals, r²SCAN+rVV10's median error is 26% (0.08 eV), more often too high than too low, which misses our mark of 20%. Between cases that share an adatom or a substrate and differ by over 0.1 eV, it has the right order in 169 of 186 pairs, with a mean error of 47% of the mean difference. The measurements have errors too, and those of different laboratories sometimes differ severalfold. Only 9 of them aren't on metals (Ge(001), Si(001), TiO2(110), graphene), and there the median error is 31% (0.09 eV), or 26% in PBEsol.", "Against 26 measured adsorption energies of metal atoms, nearly all on metals, r²SCAN+rVV10's median error is 26% (0.53 eV; always guessing the measured median gives 15%), and it binds too strongly in 21. That misses our mark of 10%.", "A harder search from other starts, begun on another potential, was made for 19 random cases of this sort (4 slower ones, on the less symmetric faces above all, had not ended, and may do worse). It changed 1 of 18 barriers by over 0.03 eV (+0.12 eV), and 3 more had a value in only one of the searches. Rearranged structures are only met by chance, and it met one over 0.1 eV below the usual search's lowest in 4 of those cases. In one its lowest site was 0.1 eV (3%) lower.", "Thicker or wider slabs of this sort weren't tried with an adatom."], "meanings": "An adsorption energy is from the clean slab and the free atom, and is negative where the atom binds. A barrier for hopping is the highest saddle on the lowest route that was found from the adatom's lowest site to a copy of it, less that site's energy. A structure counts as rearranged, and not as a site, if an atom of the slab has left its place, or if the adatom lies over 2 Å below where it would touch the slab from above (by covalent radii).", "doubts": ["Some of these results are doubtful; see the notes after them."], "energies_eV": {"barrier for hopping, in the easiest direction": {"r²SCAN+rVV10": 0.845, "rev-vdW-DF2": 0.843, "RPBE": 0.766}, "adsorption energy": {"r²SCAN+rVV10": -4.537, "rev-vdW-DF2": -4.902, "RPBE": -3.95}}, "agreement_between_methods": ["The barrier for hopping spans 0.079 eV among these 3 methods, or 10% of their mean size.", "The adsorption energy spans 0.952 eV among these 3 methods, or 21% of their mean size.", "They agree on the sign of each energy that more than one of them gives."], "rates_per_second": {"about": "At 25, 100, 250 and 400 °C, for crossing one copy of that saddle from the site that its barrier counts from, by transition-state theory with no tunnelling or recrossing. Every method takes r²SCAN+rVV10's prefactors, which treat the adatom alone, on a held slab, as a quantum harmonic oscillator. The prefactors haven't been checked against measurements, and an error of 0.1 eV in a barrier changes a rate 49-fold at 25 °C and 5.6-fold at 400 °C.", "hopping, in the easiest direction": {"prefactor": "1.5e12, 1.5e12, 1.5e12, 1.5e12 (from vibrations of 1.6, 1.6 and 7.0 THz at the site, and 2.6 and 4.8 THz across the saddle)", "r²SCAN+rVV10": "8.0e-3, 5.9e0, 1.1e4, 7.1e5", "rev-vdW-DF2": "8.7e-3, 6.3e0, 1.1e4, 7.4e5", "RPBE": "1.7e-1, 6.9e1, 6.3e4, 2.8e6", "fastest_over_slowest": "22, 12, 5.8, 3.9"}}, "routes_in_r²SCAN+rVV10": {"barrier for hopping, in the easiest direction": "Routes of this height span the whole plane. On the corrected potential one of them has 1 move, of 3.2 Å, and advances by (-3.2, 0.0) Å."}, "sites_and_saddles_in_r²SCAN+rVV10": {"lowest site": {"nearest_neighbours_A": "1 N at 1.94, 2 Zr at 2.90, 2 Zr at 2.91", "height_over_the_clean_slab's_outermost_atom_A": 1.7, "most_displaced_atom_of_the_slab": "N, by 0.24 Å", "adatom's_Bader_charge_e": -0.71, "adatom's_Hirshfeld_moment_muB": 0.0, "change_in_the_work_function_eV": 0.43, "atoms_around_the_adatom_A": "Rh 0.00 0.00 0.00; N 0.00 0.00 -1.94; Zr -1.63 1.63 -1.76; Zr -1.63 -1.63 -1.76; Zr 1.64 -1.63 -1.76; Zr 1.64 1.63 -1.76; N -3.25 0.00 -1.73; N 0.00 3.25 -1.73; N 0.00 -3.25 -1.73; N 3.25 0.00 -1.73; Zr 0.00 0.00 -4.07"}, "saddle of the hop": {"energy_over_the_lowest_site_eV": 0.845, "nearest_neighbours_A": "2 Zr at 2.49", "height_over_the_clean_slab's_outermost_atom_A": 1.92, "most_displaced_atom_of_the_slab": "Zr, by 0.17 Å", "adatom's_Bader_charge_e": -0.76, "adatom's_Hirshfeld_moment_muB": 0.56, "cell's_moment_muB": 0.26, "change_in_the_work_function_eV": 0.92, "adatom's_rough_share_of_the_motion_along_the_path": 0.95, "atoms_around_the_adatom_A": "Rh 0.00 0.00 0.00; Zr 0.00 -1.62 -1.90; Zr 0.00 1.62 -1.90; N 1.72 0.00 -2.04; N -1.73 0.00 -2.04; N 1.61 3.23 -1.94; N 1.61 -3.23 -1.94; N -1.61 3.23 -1.94; N -1.61 -3.23 -1.94; Zr 3.25 1.62 -2.06; Zr 3.25 -1.62 -2.06; Zr -3.26 1.62 -2.06; Zr -3.26 -1.62 -2.06"}}, "clean_surface": {"work_function_eV": {"r²SCAN+rVV10": 2.27, "rev-vdW-DF2": 2.72, "RPBE": 2.16}, "top_layer's_d_band_centre_from_the_Fermi_level_eV": {"r²SCAN+rVV10": {"Zr": 1.39}}}, "free_atom": {"moment_muB": {"r²SCAN+rVV10": 3.0, "rev-vdW-DF2": 3.0, "RPBE": 3.0}}, "notes_on_the_results": {"doubts": ["For the lowest site, saddle of the hop and clean slab, the program warned in r²SCAN+rVV10 that some electron density remains in the middle of the vacuum.", "For the lowest site, saddle of the hop and clean slab, the program warned in rev-vdW-DF2 that some electron density remains in the middle of the vacuum.", "For the lowest site, saddle of the hop and clean slab, the program warned in RPBE that some electron density remains in the middle of the vacuum."]}, "run_times": ["r²SCAN+rVV10 relaxation of a clean slab (72 atoms): 314 s on 16 vCPUs (AMD EPYC).", "search for sites and paths on the learned potential PET-MAD-S v1.6.0 (73 atoms): 130 s on 8 vCPUs (AMD EPYC).", "r²SCAN+rVV10 single points that steer the search in the DFT code, 3 runs (73 atoms): 110 to 568 s each on 16 vCPUs (AMD EPYC, Intel Xeon).", "search for sites and paths on the learned potential PET-MAD-S v1.6.0, corrected to the DFT points so far, 2 runs (73 atoms): 130 to 159 s each on 8 vCPUs (AMD EPYC, Intel Xeon).", "r²SCAN+rVV10 points that settle a minimum, and its search for lower states, in the DFT code (73 atoms): 458 s on 16 vCPUs (Intel Xeon).", "r²SCAN+rVV10 points that settle a saddle, and its search for lower states, in the DFT code (73 atoms): 558 s on 16 vCPUs (AMD EPYC).", "r²SCAN+rVV10 single point of a clean slab, with the search for lower states, in the DFT code (72 atoms): 300 s on 16 vCPUs (AMD EPYC).", "r²SCAN+rVV10 states of a free atom in the DFT code (1 atoms): 51 s on 8 vCPUs (AMD EPYC).", "r²SCAN+rVV10 single points for the adatom's vibrations in the DFT code, 2 runs (73 atoms): 394 to 865 s each on 16 vCPUs (AMD EPYC 9755).", "rev-vdW-DF2 relaxation of a clean slab, 2 runs (72 atoms): 18 to 188 s each on 16 vCPUs (AMD EPYC).", "rev-vdW-DF2 single point of a clean slab, with the search for lower states, in the DFT code (72 atoms): 168 s on 16 vCPUs (AMD EPYC).", "rev-vdW-DF2 states of a free atom in the DFT code (1 atoms): 38 s on 8 vCPUs (AMD EPYC).", "rev-vdW-DF2 points that settle a minimum, and its search for lower states, in the DFT code (73 atoms): 342 s on 16 vCPUs (AMD EPYC).", "rev-vdW-DF2 points that settle a saddle, and its search for lower states, in the DFT code (73 atoms): 742 s on 16 vCPUs (Intel Xeon).", "RPBE relaxation of a clean slab, 2 runs (72 atoms): 15 to 161 s each on 16 vCPUs (AMD EPYC).", "RPBE single point of a clean slab, with the search for lower states, in the DFT code (72 atoms): 232 s on 16 vCPUs (AMD EPYC).", "RPBE states of a free atom in the DFT code (1 atoms): 24 s on 8 vCPUs (AMD EPYC).", "RPBE points that settle a minimum, and its search for lower states, in the DFT code (73 atoms): 831 s on 16 vCPUs (Intel Xeon).", "RPBE points that settle a saddle, and its search for lower states, in the DFT code (73 atoms): 396 s on 16 vCPUs (AMD EPYC)."]}